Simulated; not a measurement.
{"formula": "C", "space_group": "Fd-3m", "property": "the band gap in LAK, TASK, mTASK or HLE17, semilocal stand-ins for a hybrid", "method": {"name": "a meta-GGA made for gaps, starting from the crystal as relaxed in r²SCAN", "program": "VASP 6.6.1", "settings": {"functional": "LAK"}, "run_in": "LAK", "in_general": "Each meta-GGA is self-consistent on the ground state's structure and magnetic order, without spin–orbit coupling. In our tests against measured gaps, mean errors for s–p semiconductors and wide-gap insulators were: TASK +0.1 and −0.5 eV, mTASK +0.4 and +0.5, LAK −0.2 and −2.4, HLE17 −0.3 and −1.7, and r²SCAN −0.6 and −2.5. All were low for oxides with empty d shells, and TASK averaged −0.7 in oxides and fluorides. VASP gives the levels, and our own scripts find the band edges. Any check in GPAW calls Libxc through a wrapper of our own for LAK and HLE17, and makes some of its PAW files afresh."}, "structure": {"origin_choice": 2, "cell": {"a": 3.56}, "sites": [["C", "8a", 0.125, 0.125, 0.125]], "relaxed_in": "r²SCAN", "starting_structure": "a measured one from the Crystallography Open Database"}, "values": {"band_gap_in_LAK_in_eV": 4.74, "excess_of_the_least_direct_gap_over_the_band_gap_in_LAK_in_eV": 1.37}, "notes_on_the_results": {"notes": ["Band gap in LAK, by VASP, on the structure that r²SCAN gave: 4.74 eV, indirect, from Γ to a point near k = (0.71, 0, 0). The least direct gap is 6.11 eV, at Γ. Here k is in the reciprocal axes of the conventional cell.", "Band gap in r²SCAN itself, by our DFT code in the ground state: 4.36 eV, indirect, from Γ to a point near k = (0.72, 0, 0)."]}, "run_times": {"this_calculation": ["VASP, LAK ground state and band-edge search (2 atoms, 9×9×9 k-mesh): 16 s on 16 vCPUs (AMD EPYC)."]}}